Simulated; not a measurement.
{"formula": "LiBa2Fe2N3", "space_group": "C2/c", "property": "lattice thermal conductivity", "of": {"temperature_K": 300}, "method": {"name": "the phonons' Boltzmann equation with three-phonon, four-phonon and isotope scattering but none by spins, and wave-like tunnelling between branches, on forces from r²SCAN", "program": "The DFT code, phono3py 4.13 and FourPhonon 1.3, with our own scripts for the force constants", "known_error": "In our test of r²SCAN near 300 K on 44 crystals that are bonded in three dimensions, it lay typically 13% above single crystals' measured values and 50% above polycrystals', and one in ten was off by a factor of 2. None of those was a metal or a magnet, or held hydrogen."}, "notes": ["The crystal is taken as perfectly ordered, and any mixing of its elements on one kind of site, as in a solid solution, would usually lower the conductivity, and greatly if their masses differ widely.", "The conductivity is a mean over directions, for the perfect lattice as it is at 0 K, whether or not that survives to this temperature.", "The force constants were fitted to the forces in 86 randomly displaced supercells, with Born charges found by perturbation theory with PBEsol+U, on the crystal as relaxed in that, with a U of 3.5 eV on Fe.", "The forces are those of the antiferromagnetic state that was calculated, at 0 K. Heat that the spins carry is left out, and so is their scattering of phonons. That scattering would lower the lattice's part, above all where the spins are disordered. In our test at 300 K, MnF₂, MnO and MnTe, and NiO and Fe₂O₃ with a U, came out at 0.7 to 1.4 times their measured conductivities, but Cr₂O₃ at 3.4 times.", "The strongest bonds set the cubic forces' share, which says little of a loosely held atom.", "The carriers' medians are weighted by the heat that each mode carries, and that of the free path needn't be the product of the other two. These medians follow whichever modes still carry the heat, so more scattering can raise them.", "Branches are counted from the lowest at each wavevector.", "The phonons' mesh has 490 wavevectors, and a listed mode's share of the heat is that of all its equivalent wavevectors together. The modes nearest Γ also stand for the longer waves that the mesh misses, so their shares, and those of the lowest frequencies, depend on the mesh.", "Tunnelling between branches is in the conductivity, and is left out of the shares of the heat and of the medians.", "The heat capacity and the diffusivity too are the vibrations' alone.", "Wavevectors q are in the reciprocal axes of the conventional cell. After ≡ comes the shortest equivalent one.", "The remaining notes are on the crystal's structure and ground state.", "r²SCAN can choose the wrong magnetic order, or give one to a crystal that really has none."], "caution": "The crystal's structure or ground state is in some doubt; see the notes after the results.", "structure": {"cell": {"a": 6.877, "b": 11.785, "c": 6.779, "beta": 92.52}, "sites": [["Li", "4e", 0, 0.187, 0.25], ["Ba", "8f", 0.2461, 0.0689, 0.9018], ["Fe", "8f", 0.1347, 0.294, 0.6069], ["N", "4e", 0, 0.5991, 0.25], ["N", "8f", 0.1368, 0.1449, 0.5017]], "relaxed_in": "r²SCAN", "starting_structure": "a calculated one from the Materials Project"}, "values": {"conductivity_W_per_m_K": 3.3, "conductivity_by_axis_W_per_m_K": {"a": 3.7, "b": 3.2, "c": 3.1}, "isotopically_pure_conductivity_W_per_m_K": 3.4, "conductivity_in_100_nm_grains_W_per_m_K": 2.4, "conductivity_by_axis_within_one_100_nm_grain_W_per_m_K": {"a": 2.8, "b": 2.1, "c": 2.4}, "frequency_below_which_heat_is_carried_in_100_nm_grains_cm-1": {"50%": 57, "90%": 169}, "percent_of_heat_by_the_lowest_three_branches_in_100_nm_grains": 65, "lattice_thermal_diffusivity_mm2_per_s": 1.7, "isochoric_heat_capacity_MJ_per_m3_K": 2.0, "heat_carriers": {"median_free_path_nm": 28, "median_speed_km_per_s": 2.3, "median_lifetime_ps": 12, "percent_of_heat_capacity_that_carries_half_the_heat": 1.1}, "frequency_below_which_heat_is_carried_cm-1": {"50%": 49, "90%": 138}, "percent_of_heat_by_frequency_cm-1": {"0 to 20": 8, "20 to 40": 29, "40 to 60": 27, "60 to 80": 13, "80 to 100": 5, "100 to 120": 5, "120 to 140": 4, "140 to 160": 2, "160 to 180": 2, "180 to 200": 1, "over 200": 5}, "percent_of_heat_by_branch": {"1": 28, "2": 21, "3": 25, "4": 1, "5": 2, "6": 1, "7 to 48": 22}, "modes_that_carry_the_most_heat": [{"branch": 3, "at": "q = (0, 1/5, 0)", "equivalent_wavevectors": 2, "frequency_cm-1": 29, "speed_km_per_s": 5.0, "lifetime_ps": 55, "percent_of_heat": 4.1}, {"branch": 3, "at": "q = (0, 1/5, 1/7)", "equivalent_wavevectors": 4, "frequency_cm-1": 40, "speed_km_per_s": 4.3, "lifetime_ps": 20, "percent_of_heat": 2.4}, {"branch": 1, "at": "q = (0, 1/5, 0)", "equivalent_wavevectors": 2, "frequency_cm-1": 11, "speed_km_per_s": 2.0, "lifetime_ps": 190, "percent_of_heat": 2.2}, {"branch": 3, "at": "q = (1/7, 1/5, 0)", "equivalent_wavevectors": 4, "frequency_cm-1": 41, "speed_km_per_s": 4.3, "lifetime_ps": 18, "percent_of_heat": 2.0}, {"branch": 3, "at": "q = (1/7, 0, 0)", "equivalent_wavevectors": 2, "frequency_cm-1": 30, "speed_km_per_s": 4.2, "lifetime_ps": 28, "percent_of_heat": 1.9}, {"branch": 3, "at": "q = (0, 0, 1/7)", "equivalent_wavevectors": 2, "frequency_cm-1": 29, "speed_km_per_s": 4.0, "lifetime_ps": 29, "percent_of_heat": 1.8}, {"branch": 1, "at": "q = (1/7, 1/5, 0)", "equivalent_wavevectors": 4, "frequency_cm-1": 22, "speed_km_per_s": 2.6, "lifetime_ps": 41, "percent_of_heat": 1.7}, {"branch": 1, "at": "q = (0, 0, 1/7)", "equivalent_wavevectors": 2, "frequency_cm-1": 17, "speed_km_per_s": 2.5, "lifetime_ps": 50, "percent_of_heat": 1.3}], "heat_capacity_weighted_anharmonic_linewidth_percent_of_frequency": 2.0, "cubic_forces_at_classical_thermal_displacements_percent_of_harmonic": 21, "four_phonon_percent_of_heat_carrying_phonons_scattering": 5, "tunnelling_percent_of_conductivity": 6}, "ground_state": {"method": "r²SCAN", "program": "dft", "energy_above_hull_meV_per_atom": 0, "magnetic_order": "antiferromagnetic"}, "notes_on_the_results": {"notes": ["The conductivity would be 5% higher without four-phonon scattering, and unchanged in the relaxation-time approximation.", "Our own correction for the longest sound waves, which phono3py's mesh samples poorly, gives 12% of the conductivity.", "The grains' walls are taken to scatter every phonon. The conductivity in grains includes 0.20 W/(m K) of tunnelling, which was calculated again with the walls' scattering added to the modes' widths. The values by axis within one grain include tunnelling.", "Tunnelling isn't calculated again for the mean values without four-phonon scattering and with one isotope of each element, but is held at 0.19 W/(m K).", "By the fitted force constants, the lowest optical mode at Γ is 76 cm⁻¹, moving the atoms mostly along c, with 99% of its kinetic energy on Ba; and the lowest mode of the waves that double the cell, at the zone-boundary point q = (1, 0, 0) ≡ (0, 1, 0), is 47 cm⁻¹, with 85% of its kinetic energy on Ba. A mode can be low because its atoms are heavy, so these shares needn't show which atom is held most loosely.", "A separate calculation of its harmonic spectrum, by frozen waves, found no imaginary mode at its own wavevectors.", "The remaining notes are on the crystal's structure and ground state.", "Without a U, the gap in r²SCAN of a compound with moments on an open d shell can be several times too narrow."]}, "run_times": {"this_property": ["Drawing of randomly displaced supercells: 2 s on 4 vCPUs (AMD EPYC).", "r²SCAN single point, 90 runs (spin-polarised): from 14 s (48 atoms, 2×2×2 k-mesh) to 87 s (80 atoms, 16 k-points) on 16 vCPUs, summing to 54 min.", "PBEsol+U single point, 4 runs (16 atoms, spin-polarised): from 15 s (3×3×3 k-mesh, light settings) to 19 s (32 k-points) on 4 vCPUs (AMD EPYC), summing to 69 s.", "PBEsol+U single point, 2 runs (16 atoms, spin-polarised): 23 s (192 k-points) and 27 s (144 k-points) on 16 vCPUs (AMD EPYC).", "PBEsol+U search for the lowest filling of the orbitals, 2 runs (16 atoms, 12 k-points, spin-polarised, light settings): 13 to 14 s each on 4 vCPUs (AMD EPYC).", "PBEsol+U relaxation (16 atoms, 72 k-points, spin-polarised, 6 steps): 24 s on 16 vCPUs (AMD EPYC).", "PBEsol+U single point with band energies, 3 runs (16 atoms, 144 k-points, spin-polarised): from 23 s (bands at 17 k-points) to 51 s (bands at 151 k-points) on 16 vCPUs (AMD EPYC), summing to 1.7 min.", "PBEsol+U DFPT permittivity and Born charges with their ground state (16 atoms, 96 k-points, further k-points of its own for the field's response, spin-polarised): 1.7 min on 16 vCPUs (AMD EPYC).", "phono3py and FourPhonon, phonon Boltzmann transport with three-phonon scattering and randomly sampled four-phonon processes, after a fit of force constants to given forces (16 atoms, 490 three-phonon q-points): 13 min on 16 vCPUs (AMD EPYC).", "Together these used 19 vCPU-hours."]}}